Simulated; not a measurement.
{"formula": "VNiSi", "space_group": "Pnma", "property": "orbital make-up of the electronic states", "method": {"name": "r²SCAN, with Löwdin's projections of the states", "program": "our DFT code", "known_error": "In our tests on 61 crystals, our DFT code and VASP agreed within 0.05 eV on a centre and 1 point on a share nine times in ten, but another choice of orbitals often changes a share by 10 to 60% of itself, and typically moves a centre by 0.1 eV, or by 0.3 for an early metal's d and 0.7 for a metal's p."}, "notes": ["Our DFT code projects the states on free atoms' orbitals, made orthogonal by Löwdin's method, and our own script averages over energy, so counts and shares are approximate.", "A shell's centre is the mean energy of the middle 80% of its filled states, over all its element's atoms, and its marks are the means around their 10% and 90% points. Its count includes its share of the bonds, so a formally empty shell has one too.", "Energies are from the Fermi level, and states are counted down to −12 eV, or −17 for V 3d and Si 3p. A shell may have gaps between its marks, so its centre is a mean and needn't be a level. Weight in a distant band can pull a mark far out, and the centre too.", "Densities of states are of both spins, and are converged to about 5%, except beside narrow peaks and in dips. Those at the Fermi level are averaged over about 0.1 eV, so beside a steep edge they take in its tail.", "The rest of the states lies in shells that aren't named, such as most elements' outer s, or in no orbital, as between the atoms. Most metals' empty p shells aren't projected on, so their neighbours' counts and shares take in part of that weight.", "The remaining notes are on the crystal's structure and ground state.", "r²SCAN can give a metal moments that are too large, or that the real one lacks, and can choose the wrong order."], "structure": {"cell": {"a": 5.913, "b": 3.615, "c": 6.841}, "sites": [["V", "4c", 0.0251, 0.25, 0.1754], ["Ni", "4c", 0.145, 0.25, 0.56], ["Si", "4c", 0.2666, 0.25, 0.8748]], "relaxed_in": "r²SCAN", "starting_structure": "a calculated one from the Materials Project"}, "values": {"filled_shells": {"V 3d": {"electrons_per_atom": 4.0, "centre_eV": -1.93, "lower_mark_eV": -5.1, "upper_mark_eV": -0.3}, "Ni 3d": {"electrons_per_atom": 8.9, "centre_eV": -2.83, "lower_mark_eV": -4.5, "upper_mark_eV": -1.3}, "Si 3p": {"electrons_per_atom": 3.2, "centre_eV": -4.14, "lower_mark_eV": -6.5, "upper_mark_eV": -1.5}}, "states_at_the_fermi_level_per_eV_per_atom": 0.24, "mean_states_per_eV_per_atom_in_ranges_from_the_fermi_level": {"−1.5 to 0 eV": 0.75, "−0.3 to 0 eV": 0.5, "0 to 0.3 eV": 0.51, "0 to 1.5 eV": 0.78}, "shares_at_the_fermi_level_percent": {"V 3d": 61, "Ni 3d": 26, "Si 3p": 8, "the rest": 4}, "states_at_the_fermi_level_per_eV_per_atom_of_its_element": {"V 3d": 0.44, "Ni 3d": 0.19, "Si 3p": 0.061}}, "ground_state": {"method": "r²SCAN", "program": "our DFT code", "energy_above_hull_meV_per_atom": 0, "magnetic_order": "antiferromagnetic"}, "notes_on_the_results": {"notes": ["Within 1.5 eV of the Fermi level the density of states, per eV and atom and averaged over about 0.1 eV, is highest (1.25) at −1.00 eV. Within 1.5 eV of the Fermi level it is lowest (0.24) at the Fermi level."]}, "run_times": {"this_property": ["Our DFT code, r²SCAN single point with density of states (12 atoms, 300 k-points, 1,980-point k-mesh for the density of states, spin-polarised): 2.3 min on 16 vCPUs (Intel Xeon)."]}}